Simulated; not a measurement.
{"series": "Ni_Mo in monolayer MoS₂", "what_changes": "the biaxial strain", "about": "These values are gathered from the members' own records, and the series may have further members that aren't given here. A pair of members is compared in the methods that have both. The methods disagree on it if two put it in opposite orders, each by more than any stated margin, and it's otherwise too close to tell if one is within that margin. Signs are counted likewise. A percentage is null where the mean size is within the margin. Agreement between methods doesn't show that they're right.", "quantities": [{"quantity": "the neutral defect's formation energy, with every element from its own phase, in eV", "methods_and_checks": ["Plane-wave DFT, of single defects or pairs in free-standing monolayers, in cells of 72 to 252 sites at Γ, with no spin–orbit coupling. Each charge's lowest shape and spin was searched for, and charged cells are corrected to a lone defect. HSE06, r²SCAN+rVV10 and rev-vdW-DF2 are relaxed on their own lattices. The screened hybrid, whose exact exchange follows the sheet's screening, is a single point on HSE06's structure. X_Y is X on a site of Y, v a vacancy, ad an adatom and i an interstitial. The levels missed their lab check, by about 15% of the gap against 12 that were measured on substrates, and ordered those no better than chance. HSE06's type of doping was right in 24 of 26 cases. No formation energy was checked against a measurement."], "members": [{"member": "-2%", "note": "Its reservoir is a metal that HSE06 suits poorly. At the charge 0, r²SCAN+rVV10 has another shape or spin than HSE06, and rev-vdW-DF2 starts from that.", "HSE06": 5.19, "r²SCAN+rVV10": 4.81, "rev-vdW-DF2": 4.72}, {"member": "0%", "note": "Its reservoir is a metal that HSE06 suits poorly.", "HSE06": 5.03, "r²SCAN+rVV10": 4.65, "rev-vdW-DF2": 4.57}, {"member": "+2%", "note": "Its reservoir is a metal that HSE06 suits poorly.", "HSE06": 4.74, "r²SCAN+rVV10": 4.42, "rev-vdW-DF2": 4.36}, {"member": "+4%", "note": "Its reservoir is a metal that HSE06 suits poorly.", "HSE06": 4.03, "r²SCAN+rVV10": 4.01, "rev-vdW-DF2": 4.05}], "agreement": {"margin": 0.1, "all methods": {"on_each_member's_sign": {"agree": 4, "disagree": 0}, "on_each_pair's_order": {"agree": 6, "disagree": 0}}, "r²SCAN+rVV10 against HSE06": {"on_each_member's_sign": {"agree": 4, "disagree": 0}, "on_each_pair's_order": {"agree": 6, "disagree": 0}, "mean_difference": -0.275, "mean_absolute_difference_as_percent_of_the_mean_size": 5.8, "mean_absolute_difference_in_changes_between_members_as_percent_of_their_mean_size": 30.2}, "rev-vdW-DF2 against HSE06": {"on_each_member's_sign": {"agree": 4, "disagree": 0}, "on_each_pair's_order": {"agree": 6, "disagree": 0}, "mean_difference": -0.323, "mean_absolute_difference_as_percent_of_the_mean_size": 7.0, "mean_absolute_difference_in_changes_between_members_as_percent_of_their_mean_size": 41.1}}}, {"quantity": "the (+1/0) level, in eV above the middle of each method's own gap", "methods_and_checks": ["Plane-wave DFT, of single defects or pairs in free-standing monolayers, in cells of 72 to 252 sites at Γ, with no spin–orbit coupling. Each charge's lowest shape and spin was searched for, and charged cells are corrected to a lone defect. HSE06, r²SCAN+rVV10 and rev-vdW-DF2 are relaxed on their own lattices. The screened hybrid, whose exact exchange follows the sheet's screening, is a single point on HSE06's structure. X_Y is X on a site of Y, v a vacancy, ad an adatom and i an interstitial. The levels missed their lab check, by about 15% of the gap against 12 that were measured on substrates, and ordered those no better than chance. HSE06's type of doping was right in 24 of 26 cases. No formation energy was checked against a measurement."], "members": [{"member": "-2%", "note": "HSE06's gap is 2.50 eV. At the charge +1, r²SCAN+rVV10 has another shape or spin than HSE06, and rev-vdW-DF2 starts from that. At the charge 0, r²SCAN+rVV10 has another shape or spin than HSE06, and rev-vdW-DF2 starts from that.", "HSE06": -0.86, "screened hybrid": -0.8, "r²SCAN+rVV10": -0.77, "rev-vdW-DF2": -0.69}, {"member": "0%", "note": "HSE06's gap is 2.22 eV.", "HSE06": -0.75, "screened hybrid": -0.71, "r²SCAN+rVV10": -0.71, "rev-vdW-DF2": -0.69}, {"member": "+2%", "note": "HSE06's gap is 1.75 eV.", "HSE06": -0.73, "screened hybrid": -0.72, "r²SCAN+rVV10": -0.72, "rev-vdW-DF2": -0.69}, {"member": "+4%", "note": "HSE06's gap is 1.29 eV.", "HSE06": -0.74, "screened hybrid": -0.68, "r²SCAN+rVV10": -0.66, "rev-vdW-DF2": -0.69}], "agreement": {"margin": 0.1, "all methods": {"on_each_member's_sign": {"agree": 4, "disagree": 0}, "on_each_pair's_order": {"agree": 0, "disagree": 0, "too_close_to_tell": 6}}, "screened hybrid against HSE06": {"on_each_member's_sign": {"agree": 4, "disagree": 0}, "on_each_pair's_order": {"agree": 1, "disagree": 0, "too_close_to_tell": 5}, "mean_difference": 0.0425, "mean_absolute_difference_as_percent_of_the_mean_size": 5.5, "mean_absolute_difference_in_changes_between_members_as_percent_of_their_mean_size": null}, "r²SCAN+rVV10 against HSE06": {"on_each_member's_sign": {"agree": 4, "disagree": 0}, "on_each_pair's_order": {"agree": 1, "disagree": 0, "too_close_to_tell": 5}, "mean_difference": 0.055, "mean_absolute_difference_as_percent_of_the_mean_size": 7.1, "mean_absolute_difference_in_changes_between_members_as_percent_of_their_mean_size": null}, "rev-vdW-DF2 against HSE06": {"on_each_member's_sign": {"agree": 4, "disagree": 0}, "on_each_pair's_order": {"agree": 0, "disagree": 0, "too_close_to_tell": 6}, "mean_difference": 0.08, "mean_absolute_difference_as_percent_of_the_mean_size": 10.4, "mean_absolute_difference_in_changes_between_members_as_percent_of_their_mean_size": null}}}, {"quantity": "the (0/-1) level, in eV above the middle of each method's own gap", "methods_and_checks": ["Plane-wave DFT, of single defects or pairs in free-standing monolayers, in cells of 72 to 252 sites at Γ, with no spin–orbit coupling. Each charge's lowest shape and spin was searched for, and charged cells are corrected to a lone defect. HSE06, r²SCAN+rVV10 and rev-vdW-DF2 are relaxed on their own lattices. The screened hybrid, whose exact exchange follows the sheet's screening, is a single point on HSE06's structure. X_Y is X on a site of Y, v a vacancy, ad an adatom and i an interstitial. The levels missed their lab check, by about 15% of the gap against 12 that were measured on substrates, and ordered those no better than chance. HSE06's type of doping was right in 24 of 26 cases. No formation energy was checked against a measurement."], "members": [{"member": "-2%", "note": "HSE06's gap is 2.50 eV. At the charge 0, r²SCAN+rVV10 has another shape or spin than HSE06, and rev-vdW-DF2 starts from that. At the charge -1, r²SCAN+rVV10 has another shape or spin than HSE06, and rev-vdW-DF2 starts from that.", "HSE06": 0.1, "screened hybrid": 0.16, "r²SCAN+rVV10": 0.33, "rev-vdW-DF2": 0.32}, {"member": "0%", "note": "HSE06's gap is 2.22 eV. At the charge -1, r²SCAN+rVV10 has another shape or spin than HSE06, and rev-vdW-DF2 starts from that.", "HSE06": 0.22, "screened hybrid": 0.37, "r²SCAN+rVV10": 0.39, "rev-vdW-DF2": 0.36}, {"member": "+2%", "note": "HSE06's gap is 1.75 eV. At the charge -1, r²SCAN+rVV10 has another shape or spin than HSE06, and rev-vdW-DF2 starts from that.", "HSE06": 0.26, "screened hybrid": 0.4, "r²SCAN+rVV10": 0.34, "rev-vdW-DF2": 0.35}, {"member": "+4%", "note": "HSE06's gap is 1.29 eV. At the charge -1, r²SCAN+rVV10 has another shape or spin than HSE06, and rev-vdW-DF2 starts from that.", "HSE06": 0.32, "screened hybrid": 0.35, "r²SCAN+rVV10": 0.28, "rev-vdW-DF2": 0.27}], "agreement": {"margin": 0.1, "all methods": {"on_each_member's_sign": {"agree": 3, "disagree": 0, "too_close_to_tell": 1}, "on_each_pair's_order": {"agree": 0, "disagree": 0, "too_close_to_tell": 6}}, "screened hybrid against HSE06": {"on_each_member's_sign": {"agree": 3, "disagree": 0, "too_close_to_tell": 1}, "on_each_pair's_order": {"agree": 3, "disagree": 0, "too_close_to_tell": 3}, "mean_difference": 0.095, "mean_absolute_difference_as_percent_of_the_mean_size": 42.2, "mean_absolute_difference_in_changes_between_members_as_percent_of_their_mean_size": 62.9}, "r²SCAN+rVV10 against HSE06": {"on_each_member's_sign": {"agree": 3, "disagree": 0, "too_close_to_tell": 1}, "on_each_pair's_order": {"agree": 0, "disagree": 0, "too_close_to_tell": 6}, "mean_difference": 0.11, "mean_absolute_difference_as_percent_of_the_mean_size": 57.8, "mean_absolute_difference_in_changes_between_members_as_percent_of_their_mean_size": 128.6}, "rev-vdW-DF2 against HSE06": {"on_each_member's_sign": {"agree": 3, "disagree": 0, "too_close_to_tell": 1}, "on_each_pair's_order": {"agree": 0, "disagree": 0, "too_close_to_tell": 6}, "mean_difference": 0.1, "mean_absolute_difference_as_percent_of_the_mean_size": 55.6, "mean_absolute_difference_in_changes_between_members_as_percent_of_their_mean_size": 122.9}}}]}